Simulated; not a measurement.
{"material": "amorphous Si₇₀B₂₅Zr₅ oxide", "nominal_atomic_percent": {"B": 8.7, "O": 65.22, "Si": 24.35, "Zr": 1.74}, "how_its_cells_were_made": "The learned potential PET-MAD-S 1.6 cooled 6 melts of about 99 atoms (starting temperature 4400 to 4500 K) at 120 K/ps, with its pressure corrected to DFT's, to 45% of their starting temperature, and then to 300 K in a few ps. VASP, in r²SCAN+rVV10 without spin, then relaxed each glass's atoms and volume at 0 K. Springs kept the hot anions from pairing. So fast a quench leaves more disorder than a real glass has, and the composition may really crystallise or unmix.", "cells": 6, "density": {"method": "The volume that VASP's r²SCAN+rVV10 gave after the learned potential's quench.", "known_error": "It was 4% from the measured density (root mean square) in 45 oxide glasses and dense films.", "g_per_cm3": 2.27}, "thermal_conductivity": {"method": "Calculated by the harmonic theory of Allen and Feldman, in r²SCAN+rVV10 without spin, by our plane-wave PAW DFT code. That relaxed each cell's atoms again at its volume, to 0.003 eV/Å, and found its force constants by perturbation theory, at 500 eV and Γ. They were interpolated to 4×4×4 wavevectors, with the long-ranged forces of the Born charges. A mode's diffusivity sums its couplings to the others by the heat flux, and we gave that sum's delta function a Gaussian's standard deviation of 1.6 meV, which is four spacings of the lower half of the modes. The modes have Bose–Einstein statistics, and the structure is frozen at every temperature. Anharmonicity, the long free paths of sound waves, any electrons' heat and a film's interfaces are left out.", "known_error": "It usually reads low, and it failed its check on films. For about 55 bulk oxide glasses at room temperature, it gave a median 0.8 of the measured value, and 0.65 to 1.1 for eight in ten. About a quarter of those were measured as diffusivities, which we multiplied by our own heat capacities. For 19 oxide and nitride films the median was 0.8 too, but that range was 0.5 to 1.6, and it predicted the changes between one laboratory's films no better than assuming none. In–Zn and In–Ga–Zn oxides read 0.45 to 0.75, and no oxide of Hf or Zr could be checked. Other temperatures are nearly unchecked, and the cold values can be much lower still, as Si₃N₄'s was at 100 K.", "numerical_tests": "In tests on three to fourteen oxide cells each, other k-points, a higher cutoff or HSE06 moved the value at 300 K by under 2%. Twice the atoms moved Al₂O₃'s by 2%, and SiO₂'s by −1 ± 8%. VASP's force constants, with our own sum, agreed within 3% in two cells.", "at_300_k_w_per_m_k": 0.783, "its_standard_error_over_the_cells": 0.02, "by_cell_at_300_k_w_per_m_k": {"1": 0.711, "2": 0.831, "3": 0.76, "4": 0.77, "5": 0.833, "6": 0.793}, "thermal_diffusivity_at_300_k_mm2_per_s": 0.473, "by_temperature_w_per_m_k": {"100 K": 0.406, "150 K": 0.55, "200 K": 0.652, "250 K": 0.726, "300 K": 0.783, "400 K": 0.863, "500 K": 0.916, "600 K": 0.951}}, "minimum_thermal_conductivity": {"method": "Cahill and Pohl's formula, for comparison, with the speeds of sound from Voigt's averages of VASP's r²SCAN+rVV10 elastic constants. For those a learned potential proposed how the ions follow a strain.", "known_error": "For about 75 oxides and nitrides, the value at 300 K was a median 1.0 times the measured one, and 0.7 to 1.6 for eight in ten. Such cells' Young's moduli average about a fifth under the measured ones, so the speeds are probably a tenth low.", "longitudinal_and_transverse_speeds_km_per_s": [5.11, 3.04], "at_300_k_w_per_m_k": 0.94, "at_high_temperature_w_per_m_k": 1.0}, "thermodynamics": {"method": "Our harmonic sums over the same r²SCAN+rVV10 modes of our DFT code, at constant volume.", "known_error": "They weren't checked against measurements. They leave out anharmonicity, expansion, the glass transition and the configurational entropy.", "heat_capacity_j_per_g_k": {"100 K": 0.27, "150 K": 0.413, "200 K": 0.536, "250 K": 0.64, "300 K": 0.729, "400 K": 0.869, "500 K": 0.967, "600 K": 1.04}, "vibrational_entropy_at_300_k_j_per_k_and_mole_of_atoms": 14.2, "zero_point_energy_mev_per_atom": 109.0}, "vibrations": {"method": "Our sums over the same harmonic r²SCAN+rVV10 modes and Allen–Feldman diffusivities of our DFT code, with the cells pooled. A participation ratio is 1 where all atoms share a mode's energy equally.", "known_error": "They weren't checked against measurements. In four cells of various glasses, VASP's wavenumbers agreed within about 5 cm⁻¹ (root mean square). So small a cell describes the lowest band poorly, and overstates a localised mode's participation ratio.", "columns": ["per cent of the modes", "their mean diffusivity in mm²/s", "per cent of the conductivity at 300 K", "their mean participation ratio at Γ", "per cent of the infrared intensity at Γ, by the Born charges of every cell"], "by_wavenumber_per_cm": {"0 to 100": [7.1, 0.828, 21.1, 0.45, 0.0], "100 to 200": [11.5, 0.684, 27.5, 0.46, 0.2], "200 to 300": [10.6, 0.543, 18.7, 0.44, 0.8], "300 to 400": [11.9, 0.399, 13.9, 0.45, 3.6], "400 to 500": [10.4, 0.305, 8.1, 0.44, 7.4], "500 to 600": [5.9, 0.219, 2.8, 0.34, 3.2], "600 to 700": [6.6, 0.257, 2.9, 0.27, 3.4], "700 to 800": [5.7, 0.291, 2.3, 0.29, 3.3], "800 to 900": [5.5, 0.134, 0.8, 0.2, 4.4], "900 to 1000": [4.6, 0.083, 0.3, 0.13, 10.4], "1000 to 1100": [6.8, 0.155, 0.6, 0.16, 26.1], "1100 to 1200": [6.3, 0.247, 0.7, 0.18, 15.3], "1200 to 1300": [2.4, 0.149, 0.1, 0.1, 5.4], "1300 to 1400": [2.9, 0.193, 0.1, 0.08, 10.1], "1400 to 1500": [1.8, 0.216, 0.1, 0.07, 5.7], "1500 to 1600": [0.2, 0.088, 0.0, 0.02, 0.6], "1600 to 1700": [0.1, 0.001, 0.0, 0.03, 0.0]}}, "dielectric_response": {"method": "Perturbation theory in r²SCAN+rVV10 by our DFT code, on a shifted 2×2×2 mesh, with the ions' part from the harmonic modes at Γ. One soft mode can dominate that part in a cell, so these are medians over every cell.", "known_error": "These weren't themselves checked against measurements. In 356 oxide cells both constants were a median 2% above those of a method in VASP, whose static constant erred by about 25% against measured oxides. That one was 1.6 to 1.8 times too high for five of nine films with much La or Zr, and only 0.4 to 0.6 of the four highest measured constants, those of Nb₂O₅, SrTa₂O₆, LaLuO₃ and a bismuth borate.", "electronic_dielectric_constant": 2.2, "static_dielectric_constant": 3.92, "mean_born_charges_e": {"B": 2.21, "O": -1.61, "Si": 3.26, "Zr": 4.16}}, "run_times": ["r²SCAN+rVV10 relaxation, perturbation theory with a field and Allen–Feldman sums in our DFT code, 6 runs (98 to 103 atoms): 313 to 451 s each on 16 vCPUs (AMD EPYC)."]}